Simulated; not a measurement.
{"formula": "Co3Al", "space_group": "Fm-3m", "property": "magnetic moments under pressure", "method": {"name": "r²SCAN, from cells of slightly less and more volume with the shape and atoms relaxed, at 0 K", "program": "dft", "known_error": "In our tests of r²SCAN on three strongly magnetic metals, the net moment's fall with pressure was within 12% of the measured one in two of them, but three times too small in YFe₂, and in 29 crystals whose d ln m/d ln V was 1 or more, another meta-GGA found no magnetic order in half, and typically differed by a factor of two in the rest."}, "notes": ["The remaining notes are on the crystal's structure and ground state.", "r²SCAN puts the magnetic metals Cr, Fe and Co too low in energy beside many of their compounds, so one that has been made can seem unstable, most of all where that element is among its competing phases.", "r²SCAN can give a metal moments that are too large, or that the real one lacks, and can choose the wrong order."], "caution": "Some of these results are doubtful; see the notes after them.", "structure": {"cell": {"a": 5.656}, "sites": [["Co", "4a", 0, 0, 0], ["Co", "8c", 0.25, 0.25, 0.25], ["Al", "4b", 0.5, 0.5, 0.5]], "relaxed_in": "r²SCAN", "starting_structure": "a calculated one from the Open Quantum Materials Database"}, "values": {"log_moment_slope_with_log_volume": null, "hydrostatic_bulk_modulus_GPa": null}, "ground_state": {"method": "r²SCAN", "program": "dft", "energy_above_hull_meV_per_atom": 43, "magnetic_order": "ferromagnetic"}, "notes_on_the_results": {"notes": ["Under pressure the cell's shape doesn't follow smoothly, so the numbers that follow may be far off, and don't count as results. With 2% less and more volume (steps of 0.02 in ln V), and the shape and atoms relaxed, in the same magnetic order, the pressure changes by +3.90 and −3.55 GPa, which is a bulk modulus of 186 GPa. The integral of the spin density's size, which is 1.43 μB per atom, changes by −1.22% when squeezed and by +1.21% when stretched, so d ln m/d ln V is 0.61. The net moment changes by −0.056 and +0.058 μB per formula unit.", "Its elastic constants didn't settle whether the structure is mechanically stable, and these results are for it with its symmetry kept.", "The remaining notes are on the crystal's structure and ground state.", "The crystal's relaxation began in space group I4/mmm with 4 atoms in the primitive cell, and ended within 0.03 Å of the higher symmetry of space group Fm-3m.", "Learned potentials relaxed some other structures of this formula and put them higher, and DFT didn't calculate them, so one may still be lower."]}, "run_times": {"this_property": ["r²SCAN relaxation in a fixed cell, 7 runs (4 atoms, 17×17×17 k-mesh, spin-polarised, 1 step): 13 to 18 s each on 16 vCPUs (AMD EPYC), summing to 1.9 min."]}}